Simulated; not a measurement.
{"formula": "La2AgSn", "space_group": "Fm-3m", "property": "Bader charges", "method": {"name": "r²SCAN, with Bader's analysis of the density", "program": "our DFT code", "known_error": "In our tests on over 100 crystals, our DFT code's and VASP's mean charges of an element differed by 0.01 e in the median, and by about 0.3 e at most, in perchlorates, where our DFT code's match a calculation with all the electrons."}, "notes": ["A Bader charge is not an oxidation state: in a salt it's usually smaller, and in an alloy it also counts how the atoms share the space.", "Our own script averages the atoms' charges, and gives any maximum of the density on a bond between two like atoms of a non-metal or metalloid to those atoms.", "Electrons between the atoms, as in an electride, count as an atom's unless the density has a maximum there.", "The values leave out spin–orbit coupling."], "caution": "The crystal's structure or ground state is in some doubt; see the notes after the results.", "structure": {"cell": {"a": 7.796}, "sites": [["La", "8c", 0.25, 0.25, 0.25], ["Ag", "4a", 0, 0, 0], ["Sn", "4b", 0.5, 0.5, 0.5]], "relaxed_in": "r²SCAN", "starting_structure": "a calculated one from the Materials Project"}, "values": {"mean_charges_e": {"La": 1.27, "Ag": -0.95, "Sn": -1.59}, "mean_basin_volumes_Å3": {"La": 25.6, "Ag": 29.4, "Sn": 38.0}}, "ground_state": {"method": "r²SCAN", "program": "our DFT code", "energy_above_hull_meV_per_atom": 56, "magnetic_order": "ferromagnetic"}, "notes_on_the_results": {"notes": ["The remaining notes are on the crystal's structure and ground state.", "DFT often gives a metal weak moments that the real one lacks, so this one's may not be real."]}, "run_times": {"this_property": ["Our DFT code, r²SCAN single point with Bader charges (4 atoms, 12×12×12 k-mesh, spin-polarised): 45 s on 4 vCPUs (AMD EPYC)."]}}